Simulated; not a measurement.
{"formula": "C42H18F8O4", "space_group": "P-1", "property": "refractive index and optical absorption", "method": {"name": "r²SCAN+rVV10 by independent particles, moved to HSE06's gap, without excitons, local fields, phonons or spin–orbit coupling", "program": "dft", "known_error": "In our tests on three crystals of molecules or rare-gas atoms the refractive index was 6 to 9% too high, partly because their relaxed cells are denser than the measured ones."}, "notes": ["Local fields, which are strong in a molecule or a molecular ion, would lower the index most along its bonds, and can halve the birefringence, though they hardly changed a carbonate's.", "The onsets rest on HSE06's gap, which is too narrow in such crystals, and leave out excitons, which lower a real edge and so take back much of that error, or reverse it. In our two tests, that gap lay 0.3 and 0.4 eV above the measured edge of absorption.", "Coordinates of k are in the reciprocal axes of the conventional cell."], "caution": "The crystal's structure or ground state is in some doubt; see the notes after the results.", "structure": {"cell": {"a": 8.173, "b": 9.659, "c": 10.153, "alpha": 70.92, "beta": 81.36, "gamma": 71.35}, "sites": [["C", "2i", 0.0081, 0.2234, 0.3547], ["C", "2i", 0.0367, 0.4243, 0.1418], ["C", "2i", 0.065, 0.6254, 0.9275], ["C", "2i", 0.072, 0.344, 0.284], ["C", "2i", 0.0947, 0.8239, 0.7128], ["C", "2i", 0.0987, 0.5488, 0.0679], ["C", "2i", 0.1292, 0.7508, 0.8504], ["C", "2i", 0.2287, 0.292, 0.7079], ["C", "2i", 0.2308, 0.1018, 0.94], ["C", "2i", 0.232, 0.9101, 0.171], ["C", "2i", 0.2729, 0.4184, 0.6212], ["C", "2i", 0.2774, 0.2291, 0.8475], ["C", "2i", 0.2795, 0.0457, 0.076], ["C", "2i", 0.2788, 0.8596, 0.3169], ["C", "2i", 0.373, 0.4847, 0.669], ["C", "2i", 0.3715, 0.9254, 0.3632], ["C", "2i", 0.3771, 0.2986, 0.8966], ["C", "2i", 0.3774, 0.1154, 0.1246], ["C", "2i", 0.4239, 0.4256, 0.8034], ["C", "2i", 0.4249, 0.2398, 0.0358], ["C", "2i", 0.4322, 0.0539, 0.2701], ["H", "2i", 0.0367, 0.1634, 0.4632], ["H", "2i", 0.1477, 0.9177, 0.6556], ["H", "2i", 0.1516, 0.3797, 0.3353], ["H", "2i", 0.1725, 0.5885, 0.1205], ["H", "2i", 0.1537, 0.049, 0.9052], ["H", "2i", 0.2052, 0.788, 0.9034], ["H", "2i", 0.2362, 0.7634, 0.3846], ["H", "2i", 0.408, 0.8869, 0.4707], ["H", "2i", 0.499, 0.2922, 0.0742], ["O", "2i", 0.1595, 0.839, 0.1307], ["O", "2i", 0.4728, 0.895, 0.6882], ["F", "2i", 0.1357, 0.2305, 0.6586], ["F", "2i", 0.2224, 0.4817, 0.4908], ["F", "2i", 0.4158, 0.6057, 0.5817], ["F", "2i", 0.483, 0.5083, 0.1533]], "relaxed_in": "r²SCAN+rVV10", "starting_structure": "a measured one from the Crystallography Open Database"}, "values": {"refractive_index_at_long_wavelengths": 2.06, "electronic_permittivity": 4.23, "refractive_index_at_589_nm": 2.14, "refractive_index_at_589_nm_by_polarisation": {"at 53° from a": 1.24, "at 40° from a": 2.26, "at 41° from c": 2.67}, "birefringence_at_long_wavelengths": 0.733, "birefringence_at_589_nm": 1.423, "abbe_number": null, "onset_of_direct_absorption_at_1_per_μm_eV": 1.66, "onset_above_band_gap_eV": 0.02, "onset_of_direct_absorption_at_10_per_μm_eV": 1.69, "direct_absorption_at_589_nm_per_μm": 0, "efficiency_of_an_ideal_solar_cell_0.5_μm_thick_by_direct_absorption_percent": 20.0}, "ground_state": {"method": "r²SCAN+rVV10", "program": "dft", "energy_above_hull_meV_per_atom": 314, "magnetic_order": "none"}, "notes_on_the_results": {"notes": ["Every transition is moved up by 0.52 eV, which makes the least direct gap 1.66 eV, as in HSE06. That is also its band gap, to within 0.02 eV.", "The transition across r²SCAN+rVV10's least direct gap, at the zone-boundary point k = (0, 0.5, 0), is weak: its Kane energy 2|p|²/m is 0.14 eV, as a mean over polarisations. The first transition at that point whose mean Kane energy is 1 eV or more lies 2.42 eV higher. But absorption is strong just above that gap, so the transition across the least direct gap doesn't describe the edge.", "Some polarisation reaches 1 per μm at 1.66 eV, and each has done so by 2.85 eV. But they don't all reach it at once until 3.66 eV.", "Up to 9 eV, the mean ε₂, smoothed by 0.1 eV, has 7 peaks, of which the lowest in energy and the most prominent are 2.4 at 1.7 eV, 2.7 at 2.6 eV, 9.0 at 4.5 eV and 3.3 at 5.7 eV.", "The mean index rises by 0.6806 from 656 to 486 nm, for an Abbe number of 1.7, which doesn't count, since the crystal absorbs at or near those wavelengths.", "Sunlight (AM1.5G) offers 24.4 mA/cm² above the band gap of 1.64 eV, of which a film 500 nm thick on a mirror, with no reflection at its front, absorbs 16.4. With only the radiative loss of a perfect absorber with that gap, a film's efficiency would be 20.0%.", "The remaining notes are on the crystal's structure and ground state.", "Its volume ends 6% smaller than in the measured structure from which it began. The calculation leaves out thermal and zero-point expansion.", "In our tests on crystals of molecules, so narrow a gap in r²SCAN+rVV10 was typically 25 to 40% narrower than HSE06's, which may itself be too narrow."]}, "run_times": {"this_property": ["HSE06 single point with band energies (72 atoms, 12 k-points, bands at 6 k-points): 43 s on 32 vCPUs (Intel Xeon).", "r²SCAN+rVV10 single point with independent-particle optics (72 atoms, 36 k-points, 307 bands, k·p interpolation between the k-points): 2.2 min on 16 vCPUs (Intel Xeon).", "r²SCAN+rVV10 single point with independent-particle optics (72 atoms, 36 k-points, 1 k-point for the optics, 86 empty bands): 59 s on 16 vCPUs (Intel Xeon).", "Together these used 73 vCPU-minutes."]}}